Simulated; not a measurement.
{"formula": "Ca2CuF6", "space_group": "Cmce", "property": "band gap and magnetic moments under pressure", "method": {"name": "r²SCAN, from cells of slightly less and more volume with the shape and atoms relaxed, at 0 K", "program": "dft", "known_error": "In our tests of r²SCAN on nine mostly stiff crystals without moments, the gap's dE/d ln V was on average 1.0 eV from the measured one and its dE/dP 7 meV per GPa, though a soft crystal's error per GPa can be many times that, and those tests say nothing of a magnet's slopes."}, "notes": ["The remaining notes are on the crystal's structure and ground state.", "r²SCAN can choose the wrong magnetic order, or give one to a crystal that really has none."], "caution": "Some of these results are doubtful; see the notes after them.", "values": {"gap_slope_with_pressure_meV_per_GPa": -2.1, "gap_slope_with_log_volume_eV": 0.18, "least_direct_gap_slope_with_log_volume_eV": 0.13, "log_moment_slope_with_log_volume": 0.05, "hydrostatic_bulk_modulus_GPa": 85.5}, "structure": {"cell": {"a": 15.794, "b": 5.411, "c": 5.405}, "sites": [["Ca", "8d", 0.3357, 0, 0], ["Cu", "4a", 0, 0, 0], ["F", "8e", 0.25, 0.2384, 0.25], ["F", "16g", 0.0837, 0.1766, 0.8224]], "relaxed_in": "r²SCAN", "starting_structure": "a guess, made by putting other elements into another crystal's structure, and relaxing or resizing it with learned potentials"}, "ground_state": {"method": "r²SCAN", "program": "dft", "energy_above_hull_meV_per_atom": 4, "band_gap_eV": 2.38, "magnetic_order": "ferromagnetic", "kind_of_order_is_decided_in_this_method": false}, "notes_on_the_results": {"notes": ["With 2% less and more volume (steps of 0.02 in ln V), and the shape and atoms relaxed, in the same magnetic order, the pressure changes by +1.79 and −1.63 GPa, which is a bulk modulus of 85.5 GPa. Each 1% of volume changes a by 0.24%, b by 0.38% and c by 0.37%.", "The r²SCAN gap changes by −4 meV when squeezed and by +3 meV when stretched, so dE/d ln V is 0.18 eV and dE/dP is −2.1 meV per GPa.", "The least direct gap changes by −3 meV when squeezed and by +2 meV when stretched, so its dE/d ln V is 0.13 eV and its dE/dP is −1.5 meV per GPa.", "The integral of the spin density's size, which is 0.12 μB per atom, changes by −0.10% when squeezed and by +0.10% when stretched, so d ln m/d ln V is 0.05. The net moment doesn't change.", "A slope of under 1 eV in the volume is within the method's error, so even its sign is unsure.", "The remaining notes are on the crystal's structure and ground state.", "The magnetic order is undecided, since the lowest states are too close to rank with confidence.", "The gap depends on the order: in r²SCAN and on the same k-points, another state, with opposed spins and no net moment, has a gap that is 0.05 eV wider.", "Without a U, the gap in r²SCAN of a compound with moments on an open d shell can be several times too narrow."]}, "run_times": {"this_property": ["r²SCAN relaxation in a fixed cell, 6 runs (18 atoms, 200 k-points, spin-polarised): from 16 s (1 step) to 40 s (4 steps) on 16 vCPUs (AMD EPYC), summing to 2.5 min.", "r²SCAN single point with band energies, 3 runs (18 atoms, 200 k-points, spin-polarised): from 18 s (bands at 49 k-points) to 25 s (bands at 35 k-points) on 16 vCPUs (AMD EPYC), summing to 68 s.", "Together these used 59 vCPU-minutes."]}}